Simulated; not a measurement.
{"material": "amorphous SiO₂/largely crystalline HfO₂ with an oxide layer of 50% Al and 50% In", "family": "dipole layers between amorphous silica and largely crystalline hafnia", "design": {"dopant": "Al", "codopant": "In", "share": 50}, "added_cations_1e14_per_cm2": {"Al": 3.63, "In": 3.63}, "method": "Learned potentials made this structure. NEP89 quenched the two films, and PET-MAD relaxed them, and then, with every mass set to 25 u, melted the middle of the stack at 5000 K, held it at 3200 K for 4.5 ps, cooled it to 1400 K in 9 ps and then to 100 K, and relaxed it. r²SCAN at 500 eV (PAW, Γ point, dipole correction) then relaxed it for up to 12 steps, towards 0.12 eV/Å. Atoms tagged 0 stayed where the potentials put them, and those tagged 2 moved as one body. The undoped stacks' and crystalline oxides' values were calculated beforehand in the DFT code, with the same PAW files. A threshold shift is the vacuum step of a blank, which is the same stack with a layer of HfO₂, less this stack's.", "check_against_measurements": "This method missed its check: for six elements, differences between mean shifts were 0.32 V off, where 0.25 was allowed and predicting no change gives 0.44. That supports a large change's direction, and not its size. The other quantities are unchecked. Measured with Al alone, in other stacks: +40 mV for each 10¹⁴/cm² (Suarez-Segovia et al., IEEE Electron Device Letters), and +0.12 V for 0.56 nm of its oxide (Zheng et al., IEEE Transactions on Electron Devices, 2022). No measured shift was compared for In.", "limits": "There is no silicon channel, gate metal or fixed charge, and the layer was put at the interface by hand. The potentials have no explicit long-range electrostatics. PET-MAD's energies favour large dipoles more than r²SCAN's do, so it probably exaggerates differences between layers. The slab's free faces can set its gap. The melt's height is fixed by an assumed volume for each oxide, which the added thickness mostly repeats.", "note": "This is one small glass. Its step scatters from glass to glass by 0.6 to 1.2 V, depending on the layer, so only the mean of many is a prediction. A state's shares are as the DFT code divides it among the atoms, and another division would give other shares.", "zero_of_the_shifts": "The blank only adds HfO₂ to HfO₂, which should shift nothing, yet its vacuum step lies 0.26 ± 0.05 V from that of the stack with no layer, for an unknown cause. So the zero of these shifts is unsure by about that much, and those from the blank were mostly more negative than the measured ones.", "threshold_shift_of_all_cells_V": {"mean": 0.037, "standard_error": 0.075, "cells": 128, "mean_from_the_stack_with_no_layer": 0.302}, "r2SCAN": {"vacuum_step_hafnia_less_silica_eV": -1.336, "slab_gap_eV": 3.18, "highest_filled_state_shares": {"O": 0.95, "Si": 0.0, "Hf": 0.03, "Al": 0.0, "In": 0.02}, "lowest_empty_state_shares": {"O": 0.52, "Si": 0.0, "Hf": 0.11, "Al": 0.01, "In": 0.36}, "threshold_shift_V": -0.304, "largest_force_left_eV_per_angstrom": 0.088, "dopants": {"Al": {"effective_coordination_number": 3.94, "oxygen_bond_angstrom": 1.768, "share_of_its_oxygens_on_Si": 0.57, "share_of_its_oxygens_on_Hf": 0.5}, "In": {"effective_coordination_number": 4.44, "oxygen_bond_angstrom": 2.106, "share_of_its_oxygens_on_Si": 0.18, "share_of_its_oxygens_on_Hf": 0.71}}, "Si_O_Si_bridges": 42, "oxygens_on_one_Si": 12, "O_O_bonds": 0}, "HSE06_on_that_structure": {"vacuum_step_hafnia_less_silica_eV": -1.419, "slab_gap_eV": 4.255}, "structure_from_the_learned_potentials": {"cell_angstrom": [10.5, 10.5, 29.0], "elements": "O O Si O Si O Si O O O O Si O Si O O Si O O O O O O Si O O O O Si O O O Si Si Si O O Si O O Si O Si O O Si Si O O Si O Si Si O Si Si O O O O O O O O O O O Si O O Si Si O O Hf Hf O O O Hf Hf O O O O Hf Hf O Hf O Hf Hf O O O O O O O Hf Hf O O O O O O O O O Hf Hf O O O Hf Hf O O Hf O Hf O O O O Hf O Hf Hf O Hf Hf O O O O O Hf O Hf O O O O Al O O O O In O Al Al O O In O O O In Al In O", "tags": "00001100111011010101000000110000100001011011001110101111010001100100101011122122111212212221211121221111211112211212122221222111222112221212122111111111111111111111", "positions_angstrom": [[2.664, 7.051, 7.583], [5.564, 3.476, 8.055], [6.219, 0.589, 7.084], [2.446, 10.055, 8.994], [5.881, 3.66, 11.303], [6.622, 0.581, 10.625], [6.163, 3.412, 6.554], [1.375, 8.033, 5.55], [9.623, 0.423, 14.958], [6.714, 6.567, 10.13], [0.223, 7.05, 12.371], [8.824, 4.387, 7.372], [4.691, 7.24, 12.661], [5.711, 1.573, 13.687], [7.292, 1.156, 8.197], [2.666, 4.249, 11.812], [5.41, 6.345, 6.061], [4.132, 6.952, 10.011], [6.736, 7.254, 5.751], [0.384, 10.356, 10.31], [0.376, 8.959, 7.802], [8.032, 5.595, 8.052], [9.531, 3.603, 8.612], [0.558, 3.048, 8.634], [3.46, 4.846, 8.633], [6.916, 9.828, 6.35], [6.036, 2.803, 12.691], [7.11, 3.16, 10.323], [0.179, 8.973, 6.203], [4.008, 6.889, 5.366], [3.392, 2.081, 8.655], [5.607, 4.732, 5.737], [1.152, 4.178, 11.405], [7.649, 8.38, 6.542], [3.836, 6.4, 8.51], [9.908, 4.815, 6.232], [5.872, 1.86, 6.088], [10.313, 1.235, 10.854], [5.21, 6.528, 7.659], [1.184, 7.927, 10.063], [0.77, 0.117, 14.825], [7.77, 8.082, 8.152], [5.428, 7.019, 11.089], [9.247, 7.023, 10.048], [9.162, 8.438, 5.904], [3.307, 0.58, 8.032], [7.924, 6.811, 9.14], [10.179, 1.399, 12.411], [1.564, 0.041, 16.269], [0.934, 4.253, 6.126], [0.265, 3.983, 12.705], [4.21, 3.451, 8.918], [7.44, 1.649, 9.754], [7.834, 9.697, 12.59], [1.055, 9.303, 9.249], [6.448, 9.958, 11.769], [0.987, 2.714, 5.504], [4.596, 3.186, 10.453], [1.383, 4.032, 7.655], [1.86, 5.415, 5.493], [4.829, 0.07, 7.78], [0.841, 2.733, 10.296], [9.008, 1.49, 10.027], [2.594, 0.757, 6.577], [7.766, 3.491, 6.572], [0.672, 5.344, 10.411], [0.278, 0.039, 5.697], [2.464, 6.873, 5.963], [5.43, 0.184, 12.871], [0.528, 1.597, 7.886], [0.172, 6.876, 10.787], [1.073, 1.298, 6.356], [7.553, 6.702, 19.601], [10.07, 7.169, 15.207], [6.22, 7.077, 18.13], [2.429, 8.675, 23.213], [0.958, 8.678, 21.819], [9.792, 8.759, 17.588], [8.929, 8.686, 21.612], [2.431, 1.673, 23.212], [3.095, 1.59, 15.964], [10.018, 10.111, 19.883], [4.693, 6.948, 19.8], [1.283, 10.426, 23.633], [7.132, 1.176, 14.574], [2.43, 5.171, 23.21], [10.346, 3.424, 22.097], [10.334, 3.65, 19.944], [7.683, 5.176, 23.197], [3.728, 6.924, 23.583], [5.093, 6.925, 22.107], [0.755, 3.166, 18.156], [3.726, 10.424, 23.588], [7.637, 3.704, 19.17], [2.491, 3.723, 19.175], [1.994, 9.038, 18.768], [8.93, 1.675, 21.615], [1.685, 1.338, 18.872], [0.961, 5.174, 21.814], [5.09, 10.425, 22.11], [9.016, 5.11, 19.432], [5.607, 7.248, 15.998], [7.28, 8.876, 18.238], [9.937, 1.623, 17.505], [3.675, 8.679, 21.627], [1.997, 3.053, 16.54], [10.112, 6.895, 19.926], [5.453, 5.055, 17.801], [4.524, 0.07, 19.952], [6.205, 8.676, 21.814], [5.094, 3.424, 22.106], [8.493, 1.968, 16.157], [6.947, 1.16, 17.386], [6.207, 1.673, 21.82], [7.715, 5.449, 14.356], [10.348, 6.926, 22.096], [8.875, 8.417, 19.505], [8.98, 6.928, 23.565], [6.537, 10.423, 23.632], [7.682, 8.677, 23.198], [8.933, 5.177, 21.612], [3.72, 8.816, 19.516], [1.283, 3.425, 23.634], [8.978, 10.428, 23.575], [3.679, 1.672, 21.626], [4.321, 1.807, 17.654], [6.199, 3.062, 18.119], [7.946, 6.544, 16.934], [7.684, 1.674, 23.203], [10.345, 10.428, 22.1], [3.727, 3.421, 23.582], [0.549, 10.281, 18.185], [3.477, 1.84, 19.53], [6.207, 5.176, 21.812], [6.538, 3.429, 23.628], [1.285, 6.923, 23.628], [4.998, 3.254, 19.899], [8.978, 3.427, 23.568], [6.142, 9.887, 16.79], [3.679, 5.171, 21.626], [6.233, 5.326, 15.556], [0.961, 1.676, 21.818], [6.539, 6.927, 23.626], [4.873, 8.722, 17.928], [1.472, 1.513, 14.304], [0.809, 7.568, 13.924], [9.66, 3.15, 14.998], [0.936, 9.311, 13.97], [10.008, 4.69, 17.555], [4.516, 2.006, 14.666], [4.21, 8.111, 14.586], [4.628, 4.836, 14.695], [8.866, 7.956, 16.304], [0.146, 2.557, 13.654], [4.563, 9.934, 15.541], [7.727, 9.177, 15.563], [3.933, 5.066, 19.456], [7.228, 3.568, 16.391], [5.874, 8.645, 11.099], [2.472, 6.982, 14.217], [9.333, 5.188, 15.573], [8.15, 10.218, 14.171], [3.668, 5.454, 13.054], [5.541, 5.208, 11.697]]}, "structure_after_r2SCAN": {"cell_angstrom": [10.5, 10.5, 29.0], "elements": "O O Si O Si O Si O O O O Si O Si O O Si O O O O O O Si O O O O Si O O O Si Si Si O O Si O O Si O Si O O Si Si O O Si O Si Si O Si Si O O O O O O O O O O O Si O O Si Si O O Hf Hf O O O Hf Hf O O O O Hf Hf O Hf O Hf Hf O O O O O O O Hf Hf O O O O O O O O O Hf Hf O O O Hf Hf O O Hf O Hf O O O O Hf O Hf Hf O Hf Hf O O O O O Hf O Hf O O O O Al O O O O In O Al Al O O In O O O In Al In O", "tags": "00001100111011010101000000110000100001011011001110101111010001100100101011122122111212212221211121221111211112211212122221222111222112221212122111111111111111111111", "positions_angstrom": [[2.664, 7.051, 7.583], [5.564, 3.476, 8.055], [6.219, 0.589, 7.084], [2.446, 10.055, 8.994], [5.922, 3.615, 11.273], [6.624, 0.585, 10.595], [6.163, 3.412, 6.554], [1.375, 8.033, 5.55], [9.567, 0.183, 14.816], [6.771, 6.582, 10.171], [0.246, 6.856, 12.265], [8.824, 4.387, 7.372], [4.742, 7.18, 12.63], [5.7, 1.474, 13.584], [7.292, 1.156, 8.197], [2.676, 4.167, 11.666], [5.41, 6.345, 6.061], [4.119, 6.905, 10.016], [6.736, 7.254, 5.751], [0.375, 10.239, 10.313], [0.376, 8.959, 7.802], [8.032, 5.595, 8.052], [9.531, 3.603, 8.612], [0.558, 3.048, 8.634], [3.46, 4.846, 8.633], [6.916, 9.828, 6.35], [6.056, 2.737, 12.65], [7.178, 3.145, 10.316], [0.179, 8.973, 6.203], [4.008, 6.889, 5.366], [3.392, 2.081, 8.655], [5.607, 4.732, 5.737], [1.146, 4.086, 11.346], [7.649, 8.38, 6.542], [3.836, 6.4, 8.51], [9.908, 4.815, 6.232], [5.872, 1.86, 6.088], [10.308, 1.14, 10.79], [5.21, 6.528, 7.659], [1.251, 7.833, 10.003], [0.706, -0.103, 14.663], [7.77, 8.082, 8.152], [5.43, 7.005, 11.049], [9.302, 7.002, 9.965], [9.162, 8.438, 5.904], [3.307, 0.58, 8.032], [7.939, 6.81, 9.127], [10.104, 1.309, 12.335], [1.483, -0.223, 16.106], [0.934, 4.253, 6.126], [0.325, 3.876, 12.688], [4.21, 3.451, 8.918], [7.466, 1.636, 9.736], [7.754, 9.542, 12.457], [1.088, 9.24, 9.235], [6.383, 9.906, 11.657], [0.987, 2.714, 5.504], [4.648, 3.118, 10.426], [1.383, 4.032, 7.655], [1.86, 5.415, 5.493], [4.829, 0.07, 7.78], [0.83, 2.65, 10.276], [9.035, 1.419, 9.934], [2.594, 0.757, 6.577], [7.766, 3.491, 6.572], [0.659, 5.223, 10.315], [0.278, 0.039, 5.697], [2.464, 6.873, 5.963], [5.366, 0.112, 12.759], [0.528, 1.597, 7.886], [0.215, 6.772, 10.681], [1.073, 1.298, 6.356], [7.447, 6.394, 19.365], [10.007, 6.975, 15.047], [6.089, 6.81, 17.931], [2.276, 8.348, 23.007], [0.805, 8.351, 21.613], [9.661, 8.495, 17.407], [8.776, 8.359, 21.406], [2.278, 1.346, 23.006], [3.065, 1.292, 15.799], [9.909, 9.801, 19.702], [4.559, 6.639, 19.598], [1.13, 10.099, 23.427], [7.115, 1.018, 14.423], [2.277, 4.844, 23.004], [10.194, 3.097, 21.891], [10.21, 3.335, 19.746], [7.53, 4.849, 22.991], [3.575, 6.597, 23.377], [4.94, 6.598, 21.901], [0.666, 2.863, 17.974], [3.574, 10.097, 23.382], [7.518, 3.409, 18.984], [2.382, 3.394, 19.019], [1.86, 8.711, 18.559], [8.777, 1.348, 21.409], [1.582, 1.03, 18.715], [0.808, 4.847, 21.608], [4.938, 10.098, 21.904], [8.91, 4.801, 19.233], [5.542, 7.02, 15.825], [7.144, 8.623, 18.092], [9.86, 1.331, 17.341], [3.522, 8.352, 21.421], [1.963, 2.75, 16.402], [9.997, 6.587, 19.72], [5.35, 4.788, 17.594], [4.395, -0.267, 19.76], [6.052, 8.349, 21.608], [4.941, 3.097, 21.9], [8.434, 1.756, 15.998], [6.905, 0.932, 17.221], [6.054, 1.346, 21.614], [7.694, 5.192, 14.148], [10.195, 6.598, 21.89], [8.759, 8.114, 19.31], [8.827, 6.601, 23.359], [6.384, 10.096, 23.426], [7.529, 8.35, 22.992], [8.78, 4.85, 21.406], [3.574, 8.493, 19.317], [1.13, 3.098, 23.428], [8.825, 10.101, 23.369], [3.526, 1.345, 21.42], [4.272, 1.444, 17.492], [6.093, 2.798, 17.915], [7.845, 6.308, 16.71], [7.532, 1.347, 22.997], [10.192, 10.101, 21.894], [3.574, 3.094, 23.376], [0.44, 9.992, 18.011], [3.38, 1.516, 19.341], [6.054, 4.849, 21.606], [6.385, 3.102, 23.422], [1.132, 6.596, 23.422], [4.882, 2.954, 19.695], [8.825, 3.1, 23.362], [6.044, 9.681, 16.696], [3.526, 4.844, 21.42], [6.212, 5.092, 15.352], [0.808, 1.349, 21.612], [6.386, 6.6, 23.42], [4.743, 8.438, 17.745], [1.439, 1.284, 14.157], [0.785, 7.378, 13.814], [9.646, 2.94, 14.897], [0.906, 9.114, 13.784], [9.918, 4.404, 17.376], [4.515, 1.851, 14.592], [4.137, 7.946, 14.518], [4.581, 4.632, 14.525], [8.749, 7.73, 16.102], [0.157, 2.409, 13.566], [4.449, 9.773, 15.44], [7.614, 8.989, 15.419], [3.809, 4.759, 19.236], [7.15, 3.339, 16.208], [5.738, 8.653, 10.957], [2.439, 6.797, 14.133], [9.295, 4.979, 15.396], [8.076, 10.025, 14.042], [3.673, 5.368, 12.911], [5.552, 5.156, 11.63]]}, "run_times": ["melt and quench of 2 cells with the learned potential PET-MAD, 64 runs (164 atoms): 1,983 to 5,738 s each on 4 vCPUs (AMD EPYC, Intel Xeon).", "r²SCAN relaxation, 128 runs (164 atoms): 97 to 1,461 s each on 16 vCPUs (AMD EPYC, Intel Xeon).", "HSE06 single point, 4 runs (164 atoms): 412 to 609 s each on 16 vCPUs (AMD EPYC)."]}